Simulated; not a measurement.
{"formula": "CoNi", "space_group": "R-3m", "property": "optical response and colour of a metal", "method": {"name": "r²SCAN", "program": "dft", "known_error": "In our tests on 21 metals, its reflectance near 633 nm missed the measured one by 4 percentage points in the median, but by 19 to 28 in copper, TiN and AuAl₂, and in an earlier test by 38 in VN."}, "notes": ["The spectrum is that of independent particles, without local fields or spin–orbit coupling. The free electrons' damping isn't calculated, but taken as 0.1 eV. The transitions between bands are smeared by 0.1 eV, and their lifetimes, which would smooth peaks and dips, are left out.", "A reflectance is a flat surface's at normal incidence, and the colour is that of its mirror reflection in daylight. They and ε are means over polarisations. The film is free-standing and has that mean ε, and the sunlight is AM1.5G. The sphere is far smaller than the wavelength, and a value for a range is a mean over photon energy. The dip is the lowest clear local minimum from 390 to 750 nm, and its place is only rough.", "These are the figures of the magnetic order that is given, and can change much with that order. The plasma energy and colour can be far off if the moments are false.", "The lowest plasmon is taken as the first energy at which ε₁ rises through zero with an ε₂ under 2, or under 5 if that zero is sharp. The strongest peak of energy loss can lie far higher. Over 8 eV ε₁ often grazes zero, so the plasmon can be many eV wide, and another zero could have counted. Its energy hasn't been tested against measurement.", "The remaining notes are on the crystal's structure and ground state.", "r²SCAN puts the magnetic metals Cr, Fe and Co too low in energy beside many of their compounds, so one that has been made can seem unstable, most of all where that element is among its competing phases.", "r²SCAN can give a metal moments that are too large, or that the real one lacks, and can choose the wrong order."], "values": {"unscreened_plasma_energy_of_free_electrons_eV": 7.56, "least_unscreened_plasma_energy_over_polarisations_eV": 6.85, "polarisation_of_plasmon_and_onset": "across c", "lowest_plasmon_eV": 11.89, "interband_onset_eV": null, "reflectance_percent": {"450 nm": 63, "550 nm": 62, "633 nm": 66, "650 nm": 67}, "permittivity_at_633_nm": {"ε1": -11, "ε2": 22}, "dip_in_reflectance": {"wavelength_nm": 470, "reflectance_percent": 62}, "interband_ε2": {"0.5 eV": 25, "0.75 eV": 32, "1 eV": 39, "1.25 eV": 27, "1.5 eV": 29, "2 eV": 21, "3 eV": 15, "5 eV": 4.1}, "plasmonic_quality_−ε1/ε2_at_633_nm": 0.49, "colour_CIELAB": {"L*": 84, "a*": 2, "b*": 1, "C*": 2}, "sunlight_absorbed_by_an_opaque_piece_percent": 28, "daylight_through_a_10_nm_film_percent": 19, "width_of_hyperbolic_range_eV": 0.0, "absorption_of_a_small_sphere_in_water_um2_per_um3": {"400 to 700 nm": 12, "700 to 1350 nm": 3.5}, "mean_interband_ε2_from_800_to_2500_nm": 31}, "structure": {"cell": {"a": 2.452, "c": 12.21}, "sites": [["Co", "3a", 0, 0, 0], ["Ni", "3b", 0, 0, 0.5]], "relaxed_in": "r²SCAN", "starting_structure": "a calculated one from the Materials Project"}, "ground_state": {"method": "r²SCAN", "program": "dft", "energy_above_hull_meV_per_atom": 40, "magnetic_order": "ferromagnetic"}, "notes_on_the_results": {"notes": ["The free electrons' plasma energy is 7.56 eV (7.9 across c and 6.9 along c). The plasmon is given for light polarised across c, where the crystal conducts best. That polarisation's ε₁ first rises through zero at 6.37 eV, but with an ε₂ of 4.2 that is too damped to count as a plasmon. With such a loss a zero counts only if its width is under a fifth of its energy, and this one's width is 2.32 eV. The lowest zero that is sharp, or has little loss, is the plasmon at 11.89 eV.", "Up to 8 eV, the mean ε₂ of the transitions between bands has local peaks of 43 at 0.9 eV and 6.7 at 6.8 eV. For light polarised across c, the ε₂ of the transitions between bands is already over 1 at 0.3 eV, the lowest energy that is looked at, so no onset is given. A clear window, in which it stays under 1 just above the plasmon, is looked for only where the plasmon lies under 5 eV.", "The absorption of a small sphere of it in water has no strong, clear peak between 0.5 and 5 eV, but rises to 128 μm² per μm³ by 5 eV. The sphere's plasmon needs ε₁ near −3.5 and a small ε₂.", "From 6.64 eV to 6.74 eV, ε₁ is negative for one polarisation and positive for another, and that is the widest of several such stretches. But to count as hyperbolic it has to be larger in size than ε₂ in both, and no such range is 0.05 eV wide. Within that stretch it comes nearest at 6.71 eV, where ε is −0.21 + 6.0i across c and 0.22 + 6.1i along c.", "The remaining notes are on the crystal's structure and ground state.", "The crystal lies 40 meV per atom above another structure of this formula, one from our own calculations in space group Pmma."]}, "run_times": {"this_property": ["r²SCAN single point with independent-particle optics (2 atoms, 10,976 k-points, 38 bands, k·p interpolation between the k-points, spin-polarised): 2.4 min on 4 vCPUs (Intel Xeon)."]}}